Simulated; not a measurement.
{"formula": "CuMgCr4Se8", "space_group": "F-43m", "property": "Bader charges", "method": {"name": "r²SCAN, with Bader's analysis of the density", "program": "our DFT code", "known_error": "In our tests on over 100 crystals, our DFT code's and VASP's mean charges of an element differed by 0.01 e in the median, and by about 0.3 e at most, in perchlorates, where our DFT code's match a calculation with all the electrons."}, "notes": ["Sites are numbered by element in the order of the structure's list, and are given only where an element's atoms differ by 0.05 e or more.", "A Bader charge is not an oxidation state: in a salt it's usually smaller, and in an alloy it also counts how the atoms share the space.", "Our own script averages the atoms' charges, and gives any maximum of the density on a bond between two like atoms of a non-metal or metalloid to those atoms.", "Electrons between the atoms, as in an electride, count as an atom's unless the density has a maximum there.", "The remaining notes are on the crystal's structure and ground state.", "Without a U, r²SCAN can turn an insulating sulfide or selenide with moments into a metal, as r²SCAN did GaV₄S₈ in our tests, though most such metals had no gap in HSE06 either.", "r²SCAN can give a metal moments that are too large, or that the real one lacks, and can choose the wrong order."], "values": {"mean_charges_e": {"Cu": 0.5, "Mg": 1.64, "Cr": 1.27, "Se": -0.9}, "charges_of_unlike_sites_e": {"Se1": -1.0, "Se2": -0.8}, "mean_basin_volumes_Å3": {"Cu": 15.7, "Mg": 6.6, "Cr": 10.7, "Se": 28.6}}, "structure": {"cell": {"a": 10.555}, "sites": [["Cu", "4a", 0, 0, 0], ["Mg", "4c", 0.25, 0.25, 0.25], ["Cr", "16e", 0.6263, 0.6263, 0.6263], ["Se", "16e", 0.3872, 0.3872, 0.3872], ["Se", "16e", 0.8674, 0.8674, 0.8674]], "relaxed_in": "r²SCAN", "starting_structure": "a calculated one, made by putting other elements into a structure from the Materials Project or the Crystallography Open Database and relaxing it with the learned potential PET-OMat"}, "ground_state": {"method": "r²SCAN", "program": "our DFT code", "energy_above_hull_meV_per_atom": 16, "magnetic_order": "ferromagnetic"}, "notes_on_the_results": {"notes": ["The remaining notes are on the crystal's structure and ground state.", "The ground state's Fermi level lies about 0.3 eV below a gap of about 0.8 eV, with 1 hole between them for every 14 atoms."]}, "run_times": {"this_property": ["Our DFT code, r²SCAN single point with Bader charges (14 atoms, 8×8×8 k-mesh, spin-polarised): 45 s on 16 vCPUs (AMD EPYC)."]}}